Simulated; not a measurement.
{"formula": "RhPd2Pt9", "space_group": "P4/mmm", "property": "magnetic moments under pressure", "method": {"name": "r²SCAN, from cells of slightly less and more volume with the shape and atoms relaxed, at 0 K", "program": "dft", "known_error": "In our tests of r²SCAN on three strongly magnetic metals, the net moment's fall with pressure was within 12% of the measured one in two of them, but three times too small in YFe₂, and in 29 crystals whose d ln m/d ln V was 1 or more, another meta-GGA found no magnetic order in half, and typically differed by a factor of two in the rest."}, "notes": ["The values leave out spin–orbit coupling.", "The remaining notes are on the crystal's structure and ground state.", "The magnetic orders were compared without spin–orbit coupling, which is strong on Rh, and can change which is lowest.", "r²SCAN can give a metal moments that are too large, or that the real one lacks, and can choose the wrong order."], "caution": "The crystal's structure or ground state is in some doubt; see the notes after the results.", "values": {"log_moment_slope_with_log_volume": 4.97, "hydrostatic_bulk_modulus_GPa": 247}, "structure": {"cell": {"a": 3.922, "c": 11.808}, "sites": [["Rh", "1a", 0, 0, 0], ["Pd", "2g", 0, 0, 0.3323], ["Pt", "1c", 0.5, 0.5, 0], ["Pt", "2e", 0, 0.5, 0.5], ["Pt", "2h", 0.5, 0.5, 0.3326], ["Pt", "4i", 0, 0.5, 0.1646]], "relaxed_in": "r²SCAN", "starting_structure": "a calculated one from the Alexandria database"}, "ground_state": {"method": "r²SCAN", "program": "dft", "energy_above_hull_meV_per_atom": 4, "magnetic_order": "antiferromagnetic", "kind_of_order_is_decided_in_this_method": false}, "notes_on_the_results": {"notes": ["With 2% less and more volume (steps of 0.02 in ln V), and the shape and atoms relaxed, in the same magnetic order, the pressure changes by +5.22 and −4.67 GPa, which is a bulk modulus of 247 GPa. Each 1% of volume changes a by 0.33% and c by 0.34%.", "The integral of the spin density's size, which is 0.32 μB per atom, changes by −10.17% when squeezed and by +9.69% when stretched, so d ln m/d ln V is 4.97.", "The remaining notes are on the crystal's structure and ground state.", "The magnetic order is undecided, since the lowest states are too close to rank with confidence.", "Spin–orbit coupling takes the ground state's largest spin moment from 1.15 to 0.76 μB."]}, "run_times": {"this_property": ["r²SCAN relaxation in a fixed cell, 7 runs (24 atoms, 324 k-points, spin-polarised): from 67 s (1 step) to 4.1 min (3 steps) on 16 vCPUs, summing to 14 min."]}}